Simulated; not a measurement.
{"formula": "Ti2NiZn3", "space_group": "P6/mmm", "property": "magnetic ground state among collinear orders", "method": {"name": "r²SCAN", "program": "dft", "known_error": "On metals with no moment on V to Ni or in an f shell in our tests, it told rightly whether a magnet has a net moment or is an antiferromagnet in 4 of 7, gave moments to 7 of 18 that have no magnetic order, and made weak magnets' moments several times too large. Its competing phases and elements may have used any of our builds. Put on one zero, their energies agreed within 0.13 meV per atom in nine of ten, but about one magnetic run in fifty ended in another state."}, "notes": ["The moments are spins alone, and a site's is that within a sphere whose radius is about 0.4 of its atom's shortest bond.", "A label such as Ti1 counts that element's sites, in the structure's order.", "The polarisation is averaged over about 0.1 eV.", "Moments that are too large can reverse the polarisation's sign, as they do in iron.", "In our tests r²SCAN made most magnetic metals' net moments too large, a few by over half. A weak moment can be several times too large, and even a large one may not be real."], "caution": "Some of these results are doubtful; see the notes after them.", "structure": {"cell": {"a": 8.394, "c": 2.786}, "sites": [["Ti", "1a", 0, 0, 0], ["Ti", "3f", 0.5, 0, 0], ["Ni", "2d", "1/3", "2/3", 0.5], ["Zn", "6m", 0.1683, 0.3366, 0.5]], "relaxed_in": "r²SCAN", "starting_structure": "a calculated one from the Alexandria database"}, "values": {"magnetic_order": "ferrimagnetic", "kind_of_order_is_decided_in_this_method": true, "net_moment_μB_per_formula_unit": 0.65, "magnetisation_T": 0.089, "site_moments_μB": {"Ti1": -0.74, "Ti2": 0.49, "Ni": 0.25}, "spin_polarisation_at_fermi_level_percent": 21, "list_of_orders": [{"order": "the ground state's order (spins opposed in none of the Ti1–Ti1 pairs at 2.79 Å and all of the Ti1–Ti2 pairs at 4.20 Å)", "energy_meV_per_magnetic_atom": 0}, {"order": "spins opposed in none of the Ti1–Ti1 pairs at 2.79 Å and 2/3 of the Ti1–Ti2 pairs at 4.20 Å", "energy_meV_per_magnetic_atom": 5.6}, {"order": "spins opposed in none of the Ti1–Ti1 pairs at 2.79 Å and 1/3 of the Ti1–Ti2 pairs at 4.20 Å", "energy_meV_per_magnetic_atom": 7.8}, {"order": "spins opposed in all of the Ti1–Ti1 pairs at 2.79 Å (0.3 μB on only 1/4 of the Ti)", "energy_meV_per_magnetic_atom": 41}]}, "ground_state": {"method": "r²SCAN", "program": "dft", "energy_above_hull_meV_per_atom": 96}, "notes_on_the_results": {"notes": ["By their coarse meshes of k-points, the list's energies can be several meV off.", "Spins are parallel out to 2.79 Å, and opposed in all of the Ti1–Ti2 pairs at 4.20 Å and in none of the Ti2–Ti2 pairs at 4.20 Å.", "This is the lowest state found from nine collinear starts. The list's distances and energies, per Ti, are from rougher runs with fewer k-points, on the structure relaxed from parallel spins. With the two compared states relaxed and with the full k-points, this state lies 8.8 meV per Ti below parallel spins. The list leaves out the state without moments, which lies at +43."]}}